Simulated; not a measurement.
{"formula": "HfAuZn", "space_group": "P6_3/mmc", "property": "Bader charges", "method": {"name": "r²SCAN, with Bader's analysis of the density", "program": "our DFT code", "known_error": "In our tests on over 100 crystals, our DFT code's and VASP's mean charges of an element differed by 0.01 e in the median, and by about 0.3 e at most, in perchlorates, where our DFT code's match a calculation with all the electrons."}, "notes": ["A Bader charge is not an oxidation state: in a salt it's usually smaller, and in an alloy it also counts how the atoms share the space.", "Our own script averages the atoms' charges, and gives any maximum of the density on a bond between two like atoms of a non-metal or metalloid to those atoms.", "Electrons between the atoms, as in an electride, count as an atom's unless the density has a maximum there.", "The values leave out spin–orbit coupling."], "values": {"mean_charges_e": {"Hf": 1.46, "Au": -1.47, "Zn": 0.02}, "mean_basin_volumes_Å3": {"Hf": 14.5, "Au": 23.5, "Zn": 13.8}}, "structure": {"cell": {"a": 4.522, "c": 5.845}, "sites": [["Hf", "2a", 0, 0, 0], ["Au", "2c", "1/3", "2/3", 0.25], ["Zn", "2d", "1/3", "2/3", 0.75]], "relaxed_in": "r²SCAN", "starting_structure": "a calculated one from the Alexandria database"}, "ground_state": {"method": "r²SCAN", "program": "our DFT code", "energy_above_hull_meV_per_atom": 20, "magnetic_order": "none"}, "notes_on_the_results": {"notes": ["The remaining notes are on the crystal's structure and ground state.", "The crystal lies 20 meV per atom above another structure of this formula, one from OQMD in space group P-62m."]}, "run_times": {"this_property": ["Our DFT code, r²SCAN single point with Bader charges (6 atoms, 1,089 k-points): 46 s on 4 vCPUs (Intel Xeon)."]}}